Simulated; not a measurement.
{"formula": "Sr2Ni4Ga3Si", "space_group": "P-4m2", "property": "relaxed structure and formation energy", "method": {"name": "r²SCAN", "program": "dft", "known_error": "On alloys and other crystals with few anions or none in our tests, it missed measured formation enthalpies by 0.05 eV per atom and volumes by 1.5% on average. Its competing phases and elements may have used any of our builds. Put on one zero, their energies agreed within 0.13 meV per atom in nine of ten, but about one magnetic run in fifty ended in another state."}, "notes": ["A learned potential took the relaxation's first steps, and DFT finished it. No distortion of lower symmetry was looked for, except any that an order of spins or orbitals brings, so the crystal may be unstable against one.", "The hull is built from a list of measured and predicted phases of these elements, in the same method. Most of those were relaxed by a learned potential and then loosely by DFT, which in a few left the potential's cell as it was.", "In our tests the cohesive energies of 22 transition metals missed by 0.4 eV per atom on average, and a compound carries its elements' errors in proportion.", "The states at the Fermi level are averaged over about 0.1 eV.", "A label such as Ni1 counts that element's sites, in the structure's order.", "Our list of phases has no other structure of this formula, so none was compared."], "values": {"formation_energy_eV_per_atom": -0.402, "energy_above_hull_meV_per_atom": 104, "cohesive_energy_eV_per_atom": 3.94, "band_gap_eV": 0.0, "states_at_fermi_level_per_eV_per_atom": 0.59, "unenhanced_sommerfeld_coefficient_mJ_per_K2_per_mol_of_atoms": 1.39, "density_g_per_cm3": 6.22, "volume_Å3_per_atom": 17.27, "magnetic_order": "none", "dimensions_of_bonding": 3, "is_polar": false, "nearest_neighbours_Å": {"Ni–Ga": 2.4, "Ni–Si": 2.4, "Sr–Ni": 3.2}, "neighbours": {"Sr": "8 Ni (4 at 3.20 and 4 at 3.26 Å), 6 Ga (4 at 3.23 and 2 at 3.24 Å) and 2 Si at 3.24 Å", "Ni1 and Ni2": "4 Ga at 2.40 Å, 4 Ni at 2.98 Å and 4 Sr at 3.20 Å", "Ni3": "3 Ga (2 at 2.40 and 1 at 2.57 Å), 2 Si at 2.40 Å and 4 Sr at 3.26 Å", "Ga1": "4 Ni at 2.40 Å, 4 Si at 2.98 Å and 4 Sr at 3.24 Å", "Ga2": "5 Ni (4 at 2.40 and 1 at 2.57 Å) and 4 Sr at 3.23 Å", "Si": "4 Ni at 2.40 Å, 4 Ga at 2.98 Å and 4 Sr at 3.24 Å"}, "shortest_distances_of_other_pairs_Å": {"Ga–Ga": 3.76}, "lowest_mixture_of_other_formulas": [{"formula": "SrNi2Ga3", "space_group": "Cmcm", "share_of_atoms": 0.6, "formation_energy_eV_per_atom": -0.506, "structure_is_by_analogy": true}, {"formula": "SrNi2Si", "space_group": "Pmmn", "share_of_atoms": 0.4, "formation_energy_eV_per_atom": -0.507, "structure_is_from": "OQMD"}], "energy_above_that_mixture_meV_per_atom": 104}, "structure": {"cell": {"a": 4.212, "c": 9.738}, "sites": [["Sr", "2g", 0, 0.5, 0.2471], ["Ni", "1a", 0, 0, 0], ["Ni", "1b", 0.5, 0.5, 0], ["Ni", "2g", 0, 0.5, 0.6176], ["Ga", "1c", 0.5, 0.5, 0.5], ["Ga", "2g", 0, 0.5, 0.8817], ["Si", "1d", 0, 0, 0.5]], "relaxed_in": "r²SCAN", "before_relaxation": {"source": "a guess, made by putting other elements into a known structure and scaling its cell", "space_group": "P-4m2", "cell": {"a": 4.288, "c": 9.569}, "sites": [["Sr", "2g", 0, 0.5, 0.2473], ["Ni", "1a", 0, 0, 0], ["Ni", "1b", 0.5, 0.5, 0], ["Ni", "2g", 0, 0.5, 0.6233], ["Ga", "1c", 0.5, 0.5, 0.5], ["Ga", "2g", 0, 0.5, 0.8765], ["Si", "1d", 0, 0, 0.5]]}}, "notes_on_the_results": {"notes": ["The formation energy is relative to fcc Sr (ferromagnetic in r²SCAN, unlike the real metal; the moments lower that metal by about 8 meV per Sr atom), ferromagnetic fcc Ni, α-Ga and diamond Si.", "No lower state came from starting with parallel or opposed spins."]}, "run_times": {"relaxation_and_ground_state": ["The learned potential PET-OMat, first guess at the structure, which DFT may not use (10 atoms): 12 s on 4 vCPUs (AMD EPYC).", "r²SCAN single point, 10 runs: from 19 s (10 atoms, 196 k-points, light settings) to 88 s (20 atoms, 98 k-points, spin-polarised, light settings) on 4 vCPUs (Intel Xeon), summing to 6.9 min.", "r²SCAN single point, 2 runs (20 atoms, spin-polarised, light settings): 39 s (108 k-points) and 53 s (128 k-points) on 16 vCPUs (Intel Xeon).", "r²SCAN relaxation (10 atoms, 216 k-points, 6 steps): 30 s on 4 vCPUs (Intel Xeon).", "r²SCAN relaxation (10 atoms, 576 k-points, 5 steps): 20 s on 16 vCPUs (Intel Xeon).", "r²SCAN single point with band energies (10 atoms, 256 k-points, bands at 144 k-points): 21 s on 16 vCPUs (Intel Xeon).", "Together these used 66 vCPU-minutes."]}}